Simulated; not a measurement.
{"fragment": "MoO2Br2", "formula": "MoO2Br2", "covered_by": "Si*, 12 in the cell, or 10.7 a nm²", "face": "Mo(110)", "about": "Part of a network of reactions for the thermal atomic layer deposition of Mo on itself. The slab was cut from the crystal at rev-vdW-DF2's lattice (a = 3.149 Å), and is 6.7 Å thick, with its lowest 50% of atoms held. In rev-vdW-DF2's tests of this slab with Cl, CO and an adatom, a finer k-mesh than the energies' moved an energy of adsorption by up to 0.03 eV (1.5%), a wider cell (where the site was the same) by 0.02 eV (0.8%), and more held layers by 0.02 eV (0.9%), where the percentages are of those energies' mean size. ", "method": "Plane-wave PAW DFT in our DFT code. rev-vdW-DF2 made the structures and vibrations, from starts that learned potentials proposed, and r²SCAN+rVV10, optB88-vdW and RPBE are single points on those structures. optB88-vdW is close kin to rev-vdW-DF2, so their agreement shows little. RPBE has no dispersion, so it binds large fragments too weakly, to the slab and to each other. A star marks what is adsorbed. Energies are electronic, with no zero-point energy unless they say so. PET-MAD ran with D3 dispersion. The slab is Mo64, with its lowest 32 atoms held, in a cell of 1.12 nm² by 25 Å, with a dipole correction. Its k-mesh is 2×2 shifted for structures and 3×3 for energies, which are extrapolated from a Gaussian smearing of 0.2 eV. Each energy had a search for lower electronic states. rev-vdW-DF2's also tested for a magnet, and the other methods have spin only where it found one. In a bond or a structure the slab's atoms are marked (s) and the layer's (l), and z is from the slab's highest atom under the layer alone. Atoms count as bonded within 1.22 times the sum of their covalent radii plus 0.1 Å, and hollows of different stacking aren't told apart. Wavenumbers are with the slab held still, so by the reduced mass the stretch of a bond to one of its atoms is too low, by up to about half where that atom is much the lighter. The layer is held still too, so the stretch of a heavy atom's bond to one of its light atoms can be several times too low. The layer serves as the surface. Its atoms stay near their places in the lowest arrangement found in which all touch the slab, and none of the slab's moves by over about 1.8 Å. Each energy is taken against that layer alone. Whatever the equation names is added to the whole layer. Whether such a layer would form, or last at a process's temperature, isn't tested here.", "the_layer_alone_in_rev-vdW-DF2": {"copies_by_their_bonds": {"Si to 4 Mo": 8, "Si to 3 Mo": 4}, "contacts_of_bonding_length_between_copies": {"Si–Si": 12}}, "known_errors": ["Against 9 binding energies of H, O and small molecules on Ru, Rh and Ir, derived from measurements, the mean absolute error was 0.33 eV (29% of the mean size) in rev-vdW-DF2, 0.49 (43%) in r²SCAN+rVV10, 0.33 (29%) in optB88-vdW and 0.29 (25%) in RPBE. In rev-vdW-DF2, all of them were too strong. RPBE's error is mostly that of NH₃ and two alkanes, which it binds too weakly or not at all. In rev-vdW-DF2, 7 differences between them of over 0.2 eV (0.61 on average) were 25% off, and 100% had the right sign. So rev-vdW-DF2 missed our pass mark (0.2 eV and 25%, with differences under 50% off and 85% right in sign). Trends between faces are barely tested. No measured case had a halogen, a precursor or a large ligand, or was on Mo or a compound.", "In all 26 whole reactions that were checked against tabulated enthalpies (of metal halides, carbonyls and RuO₄), all four methods put the way from the gaseous precursor to the film too far uphill, by a mean 1.6 to 1.9 eV a molecule (47% to 57% of the mean size). Their spread doesn't show this error, and how it's shared among the steps is unknown.", "That check is of clean faces. Among spectators only two values were checked, water's binding among O on Ru and CO's barrier to burning among O on Rh (with 0.44 of a layer, against the measured 0.5), and the mean absolute error was 0.18 eV (20% of the mean size) in rev-vdW-DF2, 0.33 (37%) in r²SCAN+rVV10, 0.18 (21%) in optB88-vdW and 0.27 (30%) in RPBE. These are too few for a pass.", "A lower arrangement may exist. A fragment that is no step's reactant has seldom had such a start.", "Of 161 random states and tops on covered faces, a search twice as long from another seed found one lower by over 0.1 eV for 29 (18%), by 1.12 eV at most, and only a higher one for 25. It found one for 1 of the 2 that had none.", "In 14 random cases with no spin in the narrower cells, VASP's r²SCAN+rVV10 gave the saddles' heights over their two ends within 0.008 eV of this program's on average (1.0% of their mean size), and 0.04 eV at worst."], "search": "The learned potential PET-MAD relaxed 112 starts, and then 96 changes to the lowest. The starts brought the free molecule down onto the layer, and as that could bond its centre to the surface, 72 more were docked. Another learned potential relaxed the lowest again, with more starts. DFT relaxed 5 of the proposed structures.", "reaction": "MoO2Br2(g) → MoO2Br2*", "its_energy_eV": {"covered": {"rev-vdW-DF2": -2.38, "r²SCAN+rVV10": -2.89, "optB88-vdW": -2.31, "RPBE": -0.58, "range": "2.31 eV, 113% of their mean size (0.58 eV without RPBE)", "signs": "agree"}, "clean": {"rev-vdW-DF2": -5.44, "r²SCAN+rVV10": -6.05, "optB88-vdW": -5.37, "RPBE": -3.3}}, "rise_from_the_clean_face_eV": {"rev-vdW-DF2": 3.06, "r²SCAN+rVV10": 3.16, "optB88-vdW": 3.06, "RPBE": 2.72, "range": "0.44 eV, 15% of their mean size (0.10 eV without RPBE)", "signs": "agree"}, "in_rev-vdW-DF2": {"bonded": "Mo to 3 Mo and 3 Si; Br to 1 Si; O to 1 Mo and 1 Si; O to 1 Si", "bonded_on_the_clean_face": "Mo to 4 Mo; Br to 3 Mo; Br to 2 Mo; O to 2 Mo; O to 3 Mo", "bonds_to_the_slab_Å": {"Mo1–Si(l)": [2.48, 2.69, 2.82], "Mo1–Mo(s)": [3.05, 3.22, 3.36], "Br2–Si(l)": [2.33], "O4–Si(l)": [1.73], "O4–Mo(s)": [2.23], "O5–Si(l)": [1.63]}, "own_bonds_Å": {"Mo1–Br2": 2.86, "Mo1–Br3": 2.52, "Mo1–O4": 2.08, "Mo1–O5": 2.04}, "bader_charge_e": -2.42, "bader_charges_e": {"Mo1": 1.22, "Br2": -0.54, "Br3": -0.41, "O4": -1.36, "O5": -1.33}, "work_function_eV": {"the_layer_alone": 5.19, "with_it": 5.42}, "structure_Å": "Mo1 0.00 0.00 2.76; Br2 1.38 -2.20 3.95; Br3 -1.11 -0.20 5.02; O4 1.95 0.52 2.29; O5 -0.14 1.96 3.29; Mo(s) 0.07 -1.37 0.04; Mo(s) -0.85 1.14 -0.13; Mo(s) 1.78 1.19 0.17; Si(l) -1.43 -2.15 2.02; Si(l) -2.28 0.25 1.83; Si(l) -0.27 2.65 1.81; Si(l) 1.83 -2.65 1.71; Si(l) 3.54 -0.05 1.89"}, "doubts": ["Some of these results are doubtful; see the notes after them."], "notes_on_the_results": {"doubts": ["In rev-vdW-DF2 1 of 5 starts of MoO2Br2* didn't stay as they were. The lowest of those became MoO2Br* + Br*, 0.07 eV below the given state, which may be short-lived.", "On PET-MAD 97 of 112 starts of MoO2Br2* on the clean face broke up, so it may split as it lands. Its state is only the lowest that stayed whole."]}, "run_times": ["a search for a fragment's layers with the learned potential PET-MAD (89 atoms): 1,412 s on 16 vCPUs (AMD EPYC).", "anneals by molecular dynamics, and relaxations with a learned potential, and not DFT (76 atoms): 113 s on one shared H100.", "relaxations with a learned potential, and not DFT, 2 runs (76 to 81 atoms): 1 to 20 s each on one shared H100.", "rev-vdW-DF2 relaxation of a slab in our DFT code, 10 runs (76 to 81 atoms): 47 to 781 s each on 16 vCPUs (AMD EPYC, Intel Xeon).", "rev-vdW-DF2 single point on a slab in our DFT code, with a search for lower electronic states, 4 runs (76 to 81 atoms): 22 to 342 s each on 16 vCPUs (AMD EPYC).", "a search for a fragment's poses with the learned potential PET-MAD (81 atoms): 762 s on 16 vCPUs (AMD EPYC).", "r²SCAN+rVV10 single point on a slab in our DFT code, with a search for lower electronic states, 2 runs (76 to 81 atoms): 166 to 186 s each on 16 vCPUs (AMD EPYC).", "optB88-vdW single point on a slab in our DFT code, with a search for lower electronic states, 2 runs (76 to 81 atoms): 41 to 186 s each on 16 vCPUs (AMD EPYC, Intel Xeon).", "RPBE single point on a slab in our DFT code, with a search for lower electronic states, 2 runs (76 to 81 atoms): 40 to 73 s each on 16 vCPUs (AMD EPYC, Intel Xeon).", "rev-vdW-DF2 force constants of an adsorbate by finite differences in our DFT code (81 atoms): 481 s on 16 vCPUs (AMD EPYC)."]}